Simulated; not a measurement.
{"film": "amorphous SiO₂ of ordinary density, built by bond switching", "guest": "Al", "charge": "+1", "method": "Plane-wave PAW DFT in our DFT code, at Γ, in fixed periodic cells with one added atom of the guest. Many starts were proposed by a learned potential, and r²SCAN found every structure here, with a cutoff of 330 eV, coarse grids and a held total spin. Energies are single points at those structures, with a free spin and the program's search for lower electronic states, in r²SCAN, r²SCAN+rVV10 and PBEsol at 570 eV, and in HSE06 and DD-PBE0 at 510 eV. (The cutoffs are smooth, and the program's warnings quote their upper ends, 10% higher.) Another method may prefer another site, spin or path than r²SCAN's. DD-PBE0 is PBE0 with 1/ε∞ of exact exchange, here 0.47. A full shell with a wide gap was tested for a magnetic state only in r²SCAN. There is no spin–orbit coupling, and no thermal or zero-point term. A cell's highest filled and lowest empty Kohn–Sham levels are given where they lie at the guest, shifted for its images, which can put them outside the gap.", "cells": "The film is modelled by 5 periodic cells, with no surface, which were chosen from 12 for a low energy and a wide gap. Each was built from chosen groups, with no dangling bond, by Wooten, Winer and Weaire's bond switching on our own rough springs, at a chosen 2.2 g/cm³, so its chemistry is assumed, and a deposited film has more defects. The learned potential PET-MAD-S 1.6 then relaxed each, with or without a brief anneal, and kept whichever of 50 or more local disturbances lowered it, and r²SCAN+rVV10 relaxed it to zero stress. This record uses 2 of them.", "check_against_measurements": "This film and charge haven't been checked. In the method's main check, which it missed, singly charged ions' barriers in SiO₂ and As₂Se₃ were about a quarter too low. Six looser comparisons were from 56% too low to 31% too high, and four disputed or doubtful measurements were missed by factors of 2 to 9.", "known_errors": "Cells' barriers scatter by a median 21% of their mean. A missed chain leaves a barrier too high, and a missed site too low. Searched twice as hard from another seed, 11 barriers under 2.8 eV moved by a mean of 7% (37% at worst). Higher ones are usually too high: 11 moved by a mean of 12% (39% at worst), mostly downwards. The RPA, at r²SCAN's structures, differed from 113 full shells' barriers by a mean of 4%, and VASP's r²SCAN from 14 barriers by 1%. In cells four times as large, 9 barriers at charge +1 moved by a mean of 1.4%, and 3 other saddles weren't found again. Real films have rarer and deeper traps, and other defects, than a few small cells do.", "film_alone": {"atoms_in_a_cell": {"Si": 36, "O": 72}, "density_g_per_cm3": 2.27, "r²SCAN_permittivity_at_Γ_as_a_median_of_three_cells": {"static": 3.81, "optical": 2.13}, "gap_at_Γ_eV": {"r²SCAN": 6.45, "r²SCAN+rVV10": 6.32, "PBEsol": 5.72, "HSE06": 7.55, "DD-PBE0": 10.63}}, "definitions": "A cell's barrier is the highest top on the lowest chain of hops found that takes the guest from its lowest site to a site at least 10 Å away, and counts from the lowest site. The search, in r²SCAN, pulled the guest from the low sites in many directions, ran elastic bands between some of them, converged the saddles that mattered, and relaxed to both sides of each. The other methods were run only at the first site and r²SCAN's one or two highest tops, so they can miss their own highest. It's that atom's own barrier, with no field and no other defect. The charge is the whole cell's, and the barrier has no correction for its images. The film's strain energy is that of its atoms as they stand, with the guest taken away, over the untouched film. Its lasting change compares the last site with the first, each emptied and relaxed. Two of the film's atoms count as bonded up to 0.33 Å over their covalent radii's sum, unless both are Si, Ge, B or P and they share two or more N, O or C neighbours. A bond is listed as broken or made only if their distance also changes by over 0.5 Å, and a metal's contacts with metals, Si or Ge aren't listed.", "this_charge's_mean_energy_over_the_stablest_at_mid-gap_eV": {"r²SCAN": 0.0, "HSE06": 0.0}, "mean_barrier_eV": {"r²SCAN": 2.01, "r²SCAN+rVV10": 1.99, "PBEsol": 1.83, "HSE06": 2.04, "DD-PBE0": 2.19}, "methods_spread_percent_of_r²SCAN's": 18, "methods_agree_on_the_cells'_order": true, "rates": {"about": "log₁₀ of the rate a second of such a move, from each method's mean barrier, with an assumed prefactor of 10¹³ a second, no field, and the film and the charge unchanged. An error of 0.2 eV is 1.5 powers of ten at 400 °C.", "100 °C": {"r²SCAN": -14.1, "r²SCAN+rVV10": -13.9, "PBEsol": -11.7, "HSE06": -14.6, "DD-PBE0": -16.6, "r²SCAN's_slowest_and_fastest_cells": [-15.0, -13.3]}, "400 °C": {"r²SCAN": -2.0, "r²SCAN+rVV10": -1.9, "PBEsol": -0.7, "HSE06": -2.3, "DD-PBE0": -3.4, "r²SCAN's_slowest_and_fastest_cells": [-2.5, -1.6]}}, "by_cell": {"cell 1": {"search": "473 pulls and 49 bands met 76 sites and 11 converged saddles, in 11,002 force calls, of which the last 3,779 gained little or nothing.", "barrier_eV": {"r²SCAN": 1.95, "r²SCAN+rVV10": 1.91, "PBEsol": 1.66, "HSE06": 1.97, "DD-PBE0": 2.08, "RPA on r²SCAN's orbitals, at Γ only, with a screening cutoff of 400 eV": 2.21}, "r²SCAN": {"lowest_site": {"film's_bonds_changed": {"broken": {"Si–O": 2}}, "neighbours_Å": "O 1.67, O 1.70, O 1.87, O 1.90", "guest's_Bader_charge_e": 2.59, "cell's_moment_μB": 0, "highest_filled_level": {"over_the_film's_valence_edge_eV": -0.08, "share_on_the_guest": 0.01}, "lowest_empty_level": {"over_the_film's_valence_edge_eV": 4.14, "share_on_the_guest": 0.0}, "film's_strain_energy_eV": 11.34, "atoms_within_3.6_Å_of_the_guest_xyz": "O 0.88 -1.24 -0.70; O 0.82 0.85 1.23; O -1.73 -0.18 0.70; O -0.39 0.98 -1.58; Si 0.01 1.61 2.38; Si -2.47 1.36 0.88; Si 0.62 0.62 -2.93; O -1.35 2.18 1.66; O -1.03 -2.42 1.66; Si 2.26 -1.98 -0.98; Si -1.75 1.96 -1.96; Si -2.22 -1.38 1.99; O -2.63 1.93 -0.61; O 2.16 0.90 -2.58; O 0.29 -0.84 -3.44"}, "highest_top": {"distance_from_the_lowest_site_Å": 2.4, "film's_bonds_changed_since_then": {"made": {"Si–O": 2}}, "neighbours_Å": "O 1.88, O 1.97, O 1.97", "guest's_Bader_charge_e": 1.53, "cell's_moment_μB": 0, "highest_filled_level": {"over_the_film's_valence_edge_eV": 1.82, "share_on_the_guest": 0.48}, "film's_strain_energy_eV": 3.26, "atoms_within_3.6_Å_of_the_guest_xyz": "O 1.55 0.21 1.03; O 0.99 0.73 -1.54; O 0.39 -1.53 -1.18; Si 0.25 0.58 2.38; O 0.46 2.71 0.02; Si 0.94 -0.64 -2.51; O 0.05 -2.50 1.19; Si 1.41 2.33 -1.23; Si 0.21 -2.98 -0.33; Si 3.04 -0.41 0.75; O -1.20 1.32 2.62; O 0.17 -0.84 3.16; O 2.80 -1.98 0.67"}, "hops": [{"top_eV": 1.37, "neighbours_at_the_top_Å": "O 1.67, O 1.70, O 1.88, O 2.40, Si 2.46", "next_site_eV": 0.59, "neighbours_there_Å": "O 1.67, O 1.70, O 1.87, Si 2.46", "guest_moves_Å": 0.4, "film's_largest_move_Å": 1.2}, {"top_eV": 1.87, "neighbours_at_the_top_Å": "O 1.65, O 1.81, Si 2.26, O 2.33", "next_site_eV": 1.44, "neighbours_there_Å": "O 1.71, O 1.97, O 1.97, Si 2.40", "guest_moves_Å": 2.3, "film's_largest_move_Å": 1.5}, {"top_eV": 1.95, "neighbours_at_the_top_Å": "O 1.88, O 1.97, O 1.97", "next_site_eV": 0.56, "neighbours_there_Å": "O 2.17, O 2.18", "guest_moves_Å": 3.6, "film's_largest_move_Å": 1.0, "lesser_sites_passed": 1}, {"top_eV": 0.82, "top_is": "the highest point of a pull or a band, as no saddle converged", "neighbours_at_the_top_Å": "O 2.12", "next_site_eV": 0.64, "neighbours_there_Å": "O 2.06", "guest_moves_Å": 7.4, "film's_largest_move_Å": 0.2, "lesser_sites_passed": 3}, {"top_eV": 0.85, "neighbours_at_the_top_Å": "none (the nearest is O at 2.60)", "next_site_eV": 0.75, "neighbours_there_Å": "O 2.02", "guest_moves_Å": 3.0, "film's_largest_move_Å": 0.2}], "film's_bonds_changed_at_the_end": {"made": {"Si–O": 2}}, "lasting_change_in_the_film_eV": 0.0}}, "cell 2": {"search": "6 paths that a learned potential proposed, 417 pulls (34 of them drawing together atoms of the film that had lost a bond) and 26 bands met 118 sites and 22 converged saddles, in 13,200 force calls, of which the last 3,672 gained little or nothing.", "barrier_eV": {"r²SCAN": 2.08, "r²SCAN+rVV10": 2.07, "PBEsol": 2.0, "HSE06": 2.11, "DD-PBE0": 2.29}, "r²SCAN": {"lowest_site": {"film's_bonds_changed": {"broken": {"Si–O": 1}}, "neighbours_Å": "O 1.67, O 1.79, O 1.81, O 1.88", "guest's_Bader_charge_e": 2.59, "cell's_moment_μB": 0, "highest_filled_level": {"over_the_film's_valence_edge_eV": 0.98, "share_on_the_guest": 0.01}, "film's_strain_energy_eV": 9.2, "atoms_within_3.6_Å_of_the_guest_xyz": "O -1.50 0.24 -0.68; O 1.03 -1.15 -0.90; O 0.20 -1.19 1.35; O 0.98 1.58 0.29; Si 1.83 -1.85 0.67; O 2.60 -0.37 0.90; Si 2.47 1.21 1.11; Si -2.50 -0.48 -1.71; Si -0.69 -2.51 1.88; Si 1.37 -1.70 -2.42; Si 0.81 3.18 -0.37; O -0.74 3.42 -0.69; O -2.23 -2.07 -1.85"}, "highest_top": {"distance_from_the_lowest_site_Å": 1.9, "film's_bonds_changed_since_then": {"broken": {"Si–O": 1}}, "neighbours_Å": "O 1.67, O 1.68, O 1.88", "guest's_Bader_charge_e": 2.58, "cell's_moment_μB": 0, "highest_filled_level": {"over_the_film's_valence_edge_eV": 1.15, "share_on_the_guest": 0.02}, "lowest_empty_level": {"over_the_film's_valence_edge_eV": 5.11, "share_on_the_guest": 0.03}, "film's_strain_energy_eV": 11.22, "atoms_within_3.6_Å_of_the_guest_xyz": "O -1.50 -0.70 0.25; O 1.24 -0.86 -0.75; O -0.06 1.79 0.55; O -0.70 0.84 -2.24; O 1.73 0.63 1.77; Si 1.58 2.07 1.06; Si -2.13 -1.90 -0.62; Si 1.85 -2.22 -1.36; Si 1.41 -2.27 1.95; O -2.03 -1.48 -2.19; Si -1.34 2.84 1.16; O 2.50 2.29 -0.22; Si -1.90 -0.08 -2.94"}, "hops": [{"top_eV": 2.0, "neighbours_at_the_top_Å": "O 1.68, O 1.68, O 1.88, O 2.41", "next_site_eV": 1.7, "neighbours_there_Å": "O 1.69, O 1.70, O 1.89, O 1.93", "guest_moves_Å": 2.4, "film's_largest_move_Å": 1.8}, {"top_eV": 2.08, "neighbours_at_the_top_Å": "O 1.67, O 1.68, O 1.88", "next_site_eV": 0.92, "neighbours_there_Å": "O 1.70, O 1.74, O 1.93, Si 2.38", "guest_moves_Å": 1.7, "film's_largest_move_Å": 2.0, "lesser_sites_passed": 1}, {"top_eV": 1.25, "neighbours_at_the_top_Å": "O 1.69, O 1.69, O 1.91, Si 2.40", "next_site_eV": 0.22, "neighbours_there_Å": "O 1.67, O 1.87, Si 2.37", "guest_moves_Å": 0.9, "film's_largest_move_Å": 2.6}, {"top_eV": 2.0, "neighbours_at_the_top_Å": "O 1.84, O 2.09", "next_site_eV": 0.83, "neighbours_there_Å": "O 2.06, O 2.40", "guest_moves_Å": 6.5, "film's_largest_move_Å": 1.3, "lesser_sites_passed": 7}, {"top_eV": 1.93, "neighbours_at_the_top_Å": "O 1.99", "next_site_eV": 0.85, "neighbours_there_Å": "O 1.98", "guest_moves_Å": 7.3, "film's_largest_move_Å": 0.2, "lesser_sites_passed": 1}, {"top_eV": 1.58, "neighbours_at_the_top_Å": "O 2.05, O 2.18", "next_site_eV": 0.97, "neighbours_there_Å": "O 2.07", "guest_moves_Å": 3.7, "film's_largest_move_Å": 0.2}], "film's_bonds_changed_at_the_end": {"made": {"Si–O": 1}}, "lasting_change_in_the_film_eV": 0.0}}}, "doubts": ["Some of these results are doubtful; see the notes after them."], "notes_on_the_results": {"doubts": ["In cell 2 the guest leaves the film damaged, so a lower way probably exists, which may be a collective one."]}, "run_times": ["further relaxations at one charge, in r²SCAN at the searches' cutoff, in our DFT code, 2 runs (109 atoms): 586 to 605 s each on 8 vCPUs (AMD EPYC).", "a stretch of the search for hops, in r²SCAN at the searches' cutoff, in our DFT code, 9 runs (109 atoms): 2,898 to 7,434 s each on 8 vCPUs (AMD EPYC).", "bands that could complete a lower chain, in r²SCAN at the searches' cutoff, in our DFT code, 2 runs (109 atoms): 36 to 38 s each on one H100.", "single points in r²SCAN, with the search for lower states, in our DFT code, 7 runs (108 to 109 atoms): 82 to 921 s each on 8 vCPUs (AMD EPYC).", "single points in r²SCAN, then r²SCAN+rVV10, then PBEsol, with the search for lower states, in our DFT code, 6 runs (109 atoms): 79 to 125 s each on 8 vCPUs (AMD EPYC).", "single points in HSE06, then DD-PBE0, with the search for lower states, in our DFT code, 6 runs (109 atoms): 14 to 24 s each on one H200.", "relaxations of the film with the guest taken out, in r²SCAN at the searches' cutoff, in our DFT code, 2 runs (108 atoms): 259 to 292 s each on 4 vCPUs (AMD EPYC).", "single point with r²SCAN, then the RPA, in our DFT code, 3 runs (109 atoms): 45 to 47 s each on one H200.", "searches for saddles and their ends with a learned potential, and not DFT, 2 runs (109 atoms): 201 to 302 s each on one shared H100.", "saddles from proposed paths, in r²SCAN at the searches' cutoff, in our DFT code (109 atoms): 1,241 s on 8 vCPUs (AMD EPYC)."]}